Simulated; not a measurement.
{"formula": "MoRh2Pt2", "space_group": "C2/m", "property": "relaxed structure and formation energy", "method": {"name": "r²SCAN", "program": "dft", "known_error": "On alloys and other crystals with few anions or none in our tests, it missed measured formation enthalpies by 0.05 eV per atom and volumes by 1.5% on average. Its competing phases and elements may have used any of our builds. Put on one zero, their energies agreed within 0.13 meV per atom in nine of ten, but about one magnetic run in fifty ended in another state."}, "notes": ["A learned potential took the relaxation's first steps, and DFT finished it. No distortion of lower symmetry was looked for, except any that an order of spins or orbitals brings, so the crystal may be unstable against one.", "The values with spin–orbit coupling rest on a further run, with no atom moved. All the others leave it out.", "The hull is built from a list of measured and predicted phases of these elements, in the same method. Most of those were relaxed by a learned potential and then loosely by DFT, which in a few left the potential's cell as it was.", "In our tests the cohesive energies of 22 transition metals missed by 0.4 eV per atom on average, and a compound carries its elements' errors in proportion.", "The states at the Fermi level are averaged over about 0.1 eV.", "The formation energy is relative to bcc Mo, fcc Rh and fcc Pt.", "Our list of phases has no other structure of this formula, so none was compared."], "values": {"formation_energy_eV_per_atom": -0.222, "energy_above_hull_meV_per_atom": 51, "cohesive_energy_eV_per_atom": 5.8, "band_gap_eV": 0.0, "states_at_fermi_level_per_eV_per_atom": 1.08, "unenhanced_sommerfeld_coefficient_mJ_per_K2_per_mol_of_atoms": 2.56, "density_g_per_cm3": 15.73, "volume_Å3_per_atom": 14.61, "magnetic_order": "none", "formation_energy_with_spin_orbit_eV_per_atom": -0.222, "band_gap_with_spin_orbit_eV": 0.0, "states_at_fermi_level_with_spin_orbit_per_eV_per_atom": 1.05, "dimensions_of_bonding": 3, "is_polar": false, "nearest_neighbours_Å": {"Rh–Rh": 2.67, "Rh–Pt": 2.7, "Mo–Rh": 2.72}, "neighbours": {"Mo": "6 Rh at 2.72 Å and 6 Pt (4 at 2.74 and 2 at 2.76 Å) [cuboctahedron]", "Rh": "3 Rh (2 at 2.67 and 1 at 2.86 Å), 6 Pt (1 at 2.70, 3 at 2.75 and 2 at 2.80 Å) and 3 Mo at 2.72 Å [cuboctahedron]", "Pt": "6 Rh (1 at 2.70, 3 at 2.75 and 2 at 2.80 Å), 3 Pt (2 at 2.72 and 1 at 2.78 Å) and 3 Mo (2 at 2.74 and 1 at 2.76 Å) [cuboctahedron]"}, "shortest_distances_of_other_pairs_Å": {"Mo–Mo": 3.86}, "lowest_mixture_of_other_formulas": [{"formula": "MoRh6Pt2", "space_group": "Fmm2", "share_of_atoms": 0.6, "formation_energy_eV_per_atom": -0.197, "structure_is_from": "our own calculations"}, {"formula": "MoPt2", "space_group": "Immm", "share_of_atoms": 0.4, "formation_energy_eV_per_atom": -0.387, "structure_is_from": "the Materials Project"}], "energy_above_that_mixture_meV_per_atom": 51}, "structure": {"cell": {"a": 8.659, "b": 3.863, "c": 6.134, "beta": 134.6}, "sites": [["Mo", "2a", 0, 0, 0], ["Rh", "4i", 0.3927, 0, 0.1871], ["Pt", "4i", 0.2032, 0, 0.6026]], "relaxed_in": "r²SCAN", "before_relaxation": {"source": "a calculated one from the Alexandria database", "space_group": "C2/m", "cell": {"a": 8.739, "b": 3.895, "c": 6.188, "beta": 134.67}, "sites": [["Mo", "2a", 0, 0, 0], ["Rh", "4i", 0.3936, 0, 0.1887], ["Pt", "4i", 0.2034, 0, 0.6026]]}}, "notes_on_the_results": {"notes": ["No lower state came from starting with parallel or opposed spins. The first, coarse run had moments, which died in the relaxation."]}, "run_times": {"relaxation_and_ground_state": ["The learned potential PET-MAD, first guess at the structure, which DFT may not use (5 atoms): 10 s on 4 vCPUs (AMD EPYC).", "r²SCAN single point, 15 runs (5 atoms): from 6 s (486 k-points, light settings) to 18 s (486 k-points, spin-polarised, light settings) on 4 vCPUs (AMD EPYC), summing to 3.0 min.", "r²SCAN single point, 4 runs (10 atoms, spin-polarised, light settings): from 10 s to 15 s (both of those: 240 k-points) on 16 vCPUs (AMD EPYC), summing to 47 s.", "r²SCAN relaxation, 3 runs (5 atoms): from 12 s (1,215 k-points, 4 steps) to 16 s (500 k-points, spin-polarised, 6 steps) on 16 vCPUs (AMD EPYC), summing to 41 s.", "r²SCAN single point with band energies (5 atoms, 640 k-points, bands at 807 k-points): 10 s on 16 vCPUs (AMD EPYC).", "r²SCAN single point with density of states (5 atoms, 300 k-points, 2,400-point k-mesh for the density of states): 11 s on 16 vCPUs (AMD EPYC).", "r²SCAN+SOC single point with density of states (5 atoms, 300 k-points, 2,400-point k-mesh for the density of states): 28 s on 16 vCPUs (AMD EPYC).", "Together these used 49 vCPU-minutes."]}}